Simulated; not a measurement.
{"formula": "Tl3Ce2YSe6", "space_group": "C2/m", "property": "magnetic ground state among collinear orders", "method": {"name": "r²SCAN+rVV10", "program": "dft", "known_error": "On compounds of Ce, Yb and the actinides in our tests, it told rightly whether a magnet has a net moment or is an antiferromagnet in 29 of 41, and gave moments to 30 of 43 that have no magnetic order. Its competing phases and elements may have used any of our builds. Put on one zero, their energies agreed within 0.13 meV per atom in nine of ten, but about one magnetic run in fifty ended in another state."}, "notes": ["The moments are spins alone, and a site's is that within a sphere whose radius is about 0.4 of its atom's shortest bond.", "r²SCAN leaves the 4f electron of trivalent Ce at the Fermi level, which can make an insulator a metal. A partly filled 4f shell has several states in r²SCAN, and a calculation can end in one that is up to 0.1 eV per atom above the lowest.", "The ground state leaves out spin–orbit coupling, which may narrow or close its gap.", "The moment on Ce is the spin alone, without the orbital moment, which opposes the spin and is usually larger."], "caution": "Some of these results are doubtful; see the notes after them.", "values": {"magnetic_order": "ferromagnetic", "kind_of_order_is_decided_in_this_method": false, "net_moment_μB_per_formula_unit": 2.0, "magnetisation_T": 0.064, "site_moments_μB": {"Ce": 1.01}, "list_of_orders": [{"order": "spins opposed in 2/3 of the Ce–Ce pairs at 4.27 Å and all at 8.03 Å", "energy_meV_per_magnetic_atom": -124}, {"order": "spins opposed in 1/3 of the Ce–Ce pairs at 4.27 Å and all at 8.03 Å", "energy_meV_per_magnetic_atom": -124}, {"order": "spins opposed in 2/3 of the Ce–Ce pairs at 4.27 Å and none at 8.03 Å", "energy_meV_per_magnetic_atom": -64}, {"order": "spins opposed in 1/3 of the Ce–Ce pairs at 4.27 Å and none at 8.03 Å", "energy_meV_per_magnetic_atom": -63}, {"order": "spins opposed in all of the Ce–Ce pairs at 4.27 Å and none at 8.03 Å", "energy_meV_per_magnetic_atom": -32}, {"order": "parallel spins", "energy_meV_per_magnetic_atom": 0}]}, "structure": {"cell": {"a": 7.399, "b": 12.809, "c": 8.031, "beta": 107.88}, "sites": [["Tl", "2a", 0, 0, 0], ["Tl", "4g", 0, 0.3317, 0], ["Ce", "4h", 0, 0.1665, 0.5], ["Y", "2d", 0, 0.5, 0.5], ["Se", "4i", 0.2471, 0, 0.7125], ["Se", "8j", 0.2318, 0.3381, 0.7097]], "relaxed_in": "r²SCAN+rVV10", "starting_structure": "a calculated one from the Alexandria database"}, "ground_state": {"method": "r²SCAN+rVV10", "program": "dft", "energy_above_hull_meV_per_atom": 3}, "notes_on_the_results": {"notes": ["By their coarse meshes of k-points, the list's energies can be several meV off.", "The magnetic order is undecided, since the lowest states are too close to rank with confidence. One of them has opposed spins and no net moment, and the values are for another.", "No state is clearly lower than this one, of those found from 13 collinear starts. The list's distances and energies, per Ce, are from rougher runs with fewer k-points, on the structure relaxed from parallel spins. With the full k-points, and relaxed only where that promised a gain, the best other state lies 0.2 meV per Ce lower. That is so slight that parallel spins are shown by convention. The list leaves out further states, from −0.6 up.", "The rougher runs and the final ones disagree by far more than their k-points explain, so they probably reached different fillings of the orbitals. So the differences from parallel spins in the list aren't couplings of the spins, and the order is in doubt.", "Its bands and formation energy have no values with spin–orbit coupling, since the further runs for that didn't find the crystal's gap again, even without the coupling.", "The sizes of their spin moments in μB with the coupling, and in brackets without it, are: Ce 1.00 (0.99), net 1.98 (2.00) per formula unit.", "Beside the open 4f shell of trivalent Ce, the gap in r²SCAN+rVV10 usually opens at the 4f levels, and one of this size was typically a third of HSE06's in our tests."]}}